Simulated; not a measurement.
{"formula": "TmMgGa", "space_group": "P-62m", "property": "orbital make-up of the electronic states", "method": {"name": "r²SCAN, with Löwdin's projections of the states", "program": "our DFT code", "known_error": "In our tests on 61 crystals, our DFT code and VASP agreed within 0.05 eV on a centre and 1 point on a share nine times in ten, but another choice of orbitals often changes a share by 10 to 60% of itself, and typically moves a centre by 0.1 eV, or by 0.3 for an early metal's d and 0.7 for a metal's p."}, "notes": ["Our DFT code projects the states on free atoms' orbitals, made orthogonal by Löwdin's method, and our own script averages over energy, so counts and shares are approximate.", "A shell's centre is the mean energy of the middle 80% of its filled states, over all its element's atoms, and its marks are the means around their 10% and 90% points. Its count includes its share of the bonds, so a formally empty shell has one too.", "Energies are from the Fermi level, and states are counted down to −17 eV. A shell may have gaps between its marks, so its centre is a mean and needn't be a level. Weight in a distant band can pull a mark far out, and the centre too.", "Densities of states are of both spins, and are converged to about 5%, except beside narrow peaks and in dips. Those at the Fermi level are averaged over about 0.1 eV, so beside a steep edge they take in its tail.", "The rest of the states lies in shells that aren't named, such as most elements' outer s, or in no orbital, as between the atoms. Most metals' empty p shells aren't projected on, so their neighbours' counts and shares take in part of that weight.", "The d shell of Tm is wide enough to take in part of the neighbours' states, so its weight in the filled states and at the Fermi level can be too high.", "The remaining notes are on the crystal's structure and ground state.", "Tm is calculated as trivalent, with its 4f electrons held in the core, so their moment and levels are left out. Its PAW file is pslibrary's, regenerated with an added f projector that was set by agreement with VASP."], "structure": {"cell": {"a": 7.16, "c": 4.376}, "sites": [["Tm", "3f", 0.4279, 0, 0], ["Mg", "3g", 0.7565, 0, 0.5], ["Ga", "1a", 0, 0, 0], ["Ga", "2d", "1/3", "2/3", 0.5]], "relaxed_in": "r²SCAN", "starting_structure": "a measured one from the Crystallography Open Database"}, "values": {"filled_shells": {"Tm 5d": {"electrons_per_atom": 2.2, "centre_eV": -2.11, "lower_mark_eV": -5.9, "upper_mark_eV": -0.6}, "Ga 4s": {"electrons_per_atom": 1.3, "centre_eV": -6.65, "lower_mark_eV": -8.0, "upper_mark_eV": -3.5}, "Ga 4p": {"electrons_per_atom": 3.1, "centre_eV": -2.13, "lower_mark_eV": -4.3, "upper_mark_eV": -0.8}}, "states_at_the_fermi_level_per_eV_per_atom": 0.11, "mean_states_per_eV_per_atom_in_ranges_from_the_fermi_level": {"−1.5 to 0 eV": 0.54, "−0.3 to 0 eV": 0.087, "0 to 0.3 eV": 0.29, "0 to 1.5 eV": 0.59}, "shares_at_the_fermi_level_percent": {"Tm 5d": 60, "Ga 4p": 26, "the rest": 13}, "states_at_the_fermi_level_per_eV_per_atom_of_its_element": {"Tm 5d": 0.19, "Ga 4s": 0.001, "Ga 4p": 0.083}}, "ground_state": {"method": "r²SCAN", "program": "our DFT code", "energy_above_hull_meV_per_atom": 0, "magnetic_order_without_4f_moments": "none"}, "notes_on_the_results": {"notes": ["Within 1.5 eV of the Fermi level the density of states, per eV and atom and averaged over about 0.1 eV, is highest (0.88) at −1.00 eV. It stays above half of that from −2.03 to −0.53 eV, which reaches beyond those 1.5 eV. Within 1.5 eV of the Fermi level it is lowest (0.080) at −0.15 eV."]}, "run_times": {"this_property": ["Our DFT code, r²SCAN single point with density of states (9 atoms, 288 k-points, 1,815-point k-mesh for the density of states): 18 s on 16 vCPUs (AMD EPYC)."]}}